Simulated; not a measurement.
{"formula": "Au3Sb2F18", "space_group": "P2_1/c", "property": "Mössbauer parameters", "of": {"nucleus": "121Sb"}, "method": {"name": "r²SCAN+rVV10", "program": "dft", "known_error": "In our tests its isomer shifts missed 16 measured ones by 0.5 mm/s on average, and its quadrupole couplings missed 83 measured ones of various elements, three of them Sb's, by 10% in the median."}, "notes": ["The parameters are for atoms at rest. Velocities are for the γ ray of 37.13 keV. The coupling is eQVzz, for the ground level's tabulated quadrupole moment Q of −543 mb (Stone, IAEA, INDC(NDS)-0833, 2021).", "The hyperfine field rests on the calculated magnetic order, leaves out its orbital and dipolar parts, and isn't given as a value. At Sb in Pd₂MnSb it was 15% too large (Phys. Rev. C 13, OSTI 7362589).", "The isomer shift is against InSb, from the density at the nucleus by a straight line that is fitted to the measured shifts of 16 sites. In our tests that line put InSb itself at +0.47 mm/s, and not at zero. How well it ranks similar crystals hasn't been tested.", "Spin–orbit coupling is left out, which can move the gradients at and beside Au and Sb. In our tests it moved some heavy elements' by next to nothing, and Bi's in Bi₂Se₃ by over half.", "The gradients are those of the magnetic state, whose order, uneven filling of the orbitals or slight distortion can give a site a gradient or an asymmetry that the structure's symmetry forbids.", "The remaining notes are on the crystal's structure and ground state.", "Without a U, the gap in r²SCAN+rVV10 of a compound with moments on an open d shell can be several times too narrow.", "With spin–orbit coupling a gap in r²SCAN+rVV10 is usually too narrow, so it needn't be nearer the real one than the gap without.", "r²SCAN+rVV10 can choose the wrong magnetic order, or give one to a crystal that really has none."], "caution": "The crystal's structure or ground state is in some doubt; see the notes after the results.", "values": {"sites": {"Sb": {"isomer_shift_mm_per_s": 9.66, "quadrupole_coupling_mm_per_s": -5.24, "Vzz_1e21_V_per_m2": 12.0, "asymmetry": 0.2, "Vzz_axis": "towards a neighbouring F", "contact_hyperfine_field_T": null}}}, "structure": {"cell": {"a": 8.92, "b": 8.259, "c": 9.892, "beta": 118.49}, "sites": [["Au", "2a", 0, 0, 0], ["Au", "4e", 0.1706, 0.1696, 0.3672], ["Sb", "4e", 0.3638, 0.6247, 0.2259], ["F", "4e", 0.0948, 0.2107, 0.6836], ["F", "4e", 0.1393, 0.5241, 0.7435], ["F", "4e", 0.1674, 0.6296, 0.2518], ["F", "4e", 0.1972, 0.1324, 0.9859], ["F", "4e", 0.225, 0.03, 0.5497], ["F", "4e", 0.2588, 0.7151, 0.5737], ["F", "4e", 0.4356, 0.0609, 0.8481], ["F", "4e", 0.4588, 0.1026, 0.3233], ["F", "4e", 0.4819, 0.728, 0.8856]], "relaxed_in": "r²SCAN+rVV10", "starting_structure": "a measured one from the Crystallography Open Database"}, "ground_state": {"method": "r²SCAN+rVV10", "program": "dft", "energy_above_hull_meV_per_atom": 0, "magnetic_order": "antiferromagnetic"}, "notes_on_the_results": {"notes": ["At Sb the calculation gives a contact hyperfine field of size 0.2 T.", "By Löwdin's projections, Sb's valence shell holds 0.88 s and 1.45 p electrons, of which the p orbital along the axis of Vzz holds 0.48 electrons, and the two across it 0.48 each on average. These counts move charge from anions to cations, so they compare only between sites with like neighbours, and to about 0.03 electron. In our tests an imbalance of under 0.2 electron followed the gradient poorly. In a few test crystals an s electron was worth about −19 mm/s of shift, and a p electron +1.", "The remaining notes are on the crystal's structure and ground state.", "The ground state's band edges weren't searched for again with spin–orbit coupling, so its gap with that may be too wide."]}, "run_times": {"this_property": ["r²SCAN+rVV10 single point with electric field gradients (46 atoms, 72 k-points, spin-polarised): 2.6 min on 16 vCPUs (AMD EPYC).", "r²SCAN+rVV10 single point (46 atoms, 72 k-points, spin-polarised): 2.9 min on 16 vCPUs (AMD EPYC).", "Together these used 88 vCPU-minutes."]}}